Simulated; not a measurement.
{"formula": "CuGa2O(SeO3)3", "space_group": "Pmna", "property": "relaxed structure and formation energy", "method": {"name": "r²SCAN", "program": "dft", "known_error": "On oxides and halides in our tests, it missed measured formation enthalpies by 0.07 eV per atom and volumes by 1% on average. Its competing phases and elements may have used any of our builds. Put on one zero, their energies agreed within 0.13 meV per atom in nine of ten, but about one magnetic run in fifty ended in another state."}, "notes": ["The hull is built from a list of measured and predicted phases of these elements, in the same method. Most of those were relaxed by a learned potential and then loosely by DFT, which in a few left the potential's cell as it was.", "In our tests the cohesive energies of 22 transition metals missed by 0.4 eV per atom on average, and a compound carries its elements' errors in proportion.", "A label such as Ga1 counts that element's sites, in the structure's order.", "The formation energy is relative to fcc Cu, α-Ga, trigonal Se and O₂ molecules.", "Our list of phases has no other structure of this formula, so none was compared.", "r²SCAN binds monovalent Cu in oxides too weakly against divalent Cu and the metal, by about 0.1 eV for each Cu atom in our test against measurement. So it makes Cu₂O unstable against CuO and Cu, though the real one is stable.", "r²SCAN can choose the wrong magnetic order, or give one to a crystal that really has none."], "caution": "Some of these results are doubtful; see the notes after them.", "structure": {"cell": {"a": 6.625, "b": 9.745, "c": 13.099}, "sites": [["Cu", "4g", 0.25, 0.1643, 0.25], ["Ga", "4g", 0.25, 0.7204, 0.25], ["Ga", "4h", 0, 0.492, 0.6236], ["Se", "4h", 0, 0.0517, 0.8798], ["Se", "4h", 0, 0.1952, 0.4682], ["Se", "4h", 0, 0.4254, 0.1337], ["O", "4h", 0, 0.0504, 0.2283], ["O", "4h", 0, 0.3716, 0.2597], ["O", "4h", 0, 0.3318, 0.7025], ["O", "4h", 0, 0.3758, 0.4841], ["O", "8i", 0.1976, 0.4618, 0.8676], ["O", "8i", 0.2009, 0.1551, 0.8583], ["O", "8i", 0.2068, 0.1769, 0.3935]], "relaxed_in": "r²SCAN", "before_relaxation": {"source": "a measured one from the Crystallography Open Database", "space_group": "Pmna", "cell": {"a": 6.495, "b": 9.598, "c": 13.443}, "sites": [["Cu", "4g", 0.25, 0.1715, 0.25], ["Ga", "4g", 0.25, 0.711, 0.25], ["Ga", "4h", 0, 0.4966, 0.6191], ["Se", "4h", 0, 0.0594, 0.8781], ["Se", "4h", 0, 0.1891, 0.4665], ["Se", "4h", 0, 0.4062, 0.1198], ["O", "4h", 0, 0.0422, 0.2287], ["O", "4h", 0, 0.327, 0.2361], ["O", "4h", 0, 0.3462, 0.7068], ["O", "4h", 0, 0.3666, 0.4824], ["O", "8i", 0.1975, 0.4819, 0.8677], ["O", "8i", 0.2028, 0.1636, 0.8571], ["O", "8i", 0.2077, 0.1707, 0.3914]]}}, "values": {"formation_energy_eV_per_atom": -1.188, "energy_above_hull_meV_per_atom": 11, "cohesive_energy_eV_per_atom": 4.04, "band_gap_eV": 0.85, "gap_is_direct": true, "least_direct_gap_eV": 0.85, "density_g_per_cm3": 4.71, "volume_Å3_per_atom": 13.21, "magnetic_order": "antiferromagnetic", "kind_of_order_is_decided_in_this_method": false, "net_moment_μB_per_formula_unit": 0.0, "dimensions_of_bonding": 3, "is_polar": false, "nearest_neighbours_Å": {"Se–O": 1.69, "Ga–O": 1.84, "Cu–O": 1.9}, "neighbours": {"Cu": "6 O (2 at 1.90, 2 at 2.01 and 2 at 2.62 Å)", "Ga1": "6 O (2 at 1.84, 2 at 1.89 and 2 at 2.38 Å)", "Ga2": "6 O at 1.87 to 2.15 Å [GaO₆ octahedron, uneven bonds, angles 74 to 98°]", "Se1, Se2 and Se3": "3 O at 1.69 to 1.77 Å [SeO₃ trigonal pyramid]", "O1": "1 Se at 1.73 Å and 2 Cu at 2.01 Å", "O2": "1 Se at 1.73 Å, 1 Ga at 2.03 Å (Se–O–Ga 121°) and 2 Cu at 2.62 Å", "O3": "3 Ga (2 at 1.84 and 1 at 1.87 Å)", "O4 and O5": "1 Se at 1.71 to 1.77 Å and 2 Ga (1 at 1.91 to 2.03 and 1 at 2.15 to 2.38 Å)", "O6": "1 Se at 1.69 Å and 1 Ga at 1.89 Å (Se–O–Ga 130°)", "O7": "1 Se at 1.69 Å and 1 Cu at 1.90 Å (Se–O–Cu 134°)"}, "shortest_distances_of_other_pairs_Å": {"Ga–Ga": 3.13, "Cu–Cu": 3.31}, "lowest_mixture_of_other_formulas": [{"formula": "CuGa2(SeO3)4", "space_group": "P2_1/c", "share_of_atoms": 0.594, "formation_energy_eV_per_atom": -1.135, "structure_is_from": "the Materials Project"}, {"formula": "Cu3Ga2(SeO3)6", "space_group": "P2_1/c", "share_of_atoms": 0.302, "formation_energy_eV_per_atom": -1.019, "structure_is_from": "the Materials Project"}, {"formula": "Ga2O3", "space_group": "C2/m", "share_of_atoms": 0.104, "formation_energy_eV_per_atom": -2.087, "structure_is_from": "the Materials Project"}], "energy_above_that_mixture_meV_per_atom": 11}, "measured": ["Measured at 173 K: a = 6.495 Å, b = 9.598 Å and c = 13.443 Å (Kong et al., Inorganic Chemistry, 2009; COD 4302741). The relaxed volume is 0.9% larger. In the measured cell, the relaxed fractional coordinates put the farthest atom 0.53 Å from its measured place. One Cu atom's 6 nearest O in the measured crystal lie at a mean of 2.07 Å, and in the relaxed one the same atoms lie at a mean of 2.18 Å. Either the calculation or the measurement may be at fault, since published coordinates are often much less sure than the cell.", "Measured: volume 13.09 Å³/atom (173 K, diffraction)."], "notes_on_the_results": {"notes": ["DFT reaches this structure both by itself and after a learned potential has taken the relaxation's first steps. No distortion of lower symmetry was looked for, except any that an order of spins or orbitals brings, so the crystal may be unstable against one.", "The crystal's relaxation moved far from the starting structure.", "Through its 6 O, Cu shares edges with 2 Cu, and corners with 2 Ga and 6 Se. Through its 6 O, Ga1 shares edges with 2 Ga, and corners with 2 Ga (Ga–O–Ga 128°) and 4 Se. Through its 6 O, Ga2 shares edges with 3 Ga, and corners with 2 Cu and 5 Se. Through their 3 O, Se1 and Se2 each share corners with 2 Cu and 2 Ga. Through its 3 O, Se3 shares corners with 2 Cu and 5 Ga.", "The relaxed crystal is itself among the listed phases, one from the Materials Project, and the Materials Project or the COD lists a sample in its space group.", "The magnetic order is undecided, since the lowest states are too close to rank with confidence.", "The band gap is direct, at Γ. The valence bands are as high at the zone-boundary point k = (0, 0, 0.5), to within 0.01 eV. Here k is in the reciprocal axes of the conventional cell.", "Without a U, the gap in r²SCAN of a compound with moments on an open d shell can be several times too narrow."]}, "run_times": {"relaxation_and_ground_state": ["The learned potential PET-MAD, first guess at the structure, which DFT may not use (64 atoms): 32 s on 4 vCPUs (Intel Xeon).", "r²SCAN single point, 24 runs: from 17 s (64 atoms, 45 k-points, light settings) to 86 s (128 atoms, 16 k-points, spin-polarised, light settings) on 16 vCPUs (AMD EPYC), summing to 23 min.", "r²SCAN relaxation, 2 runs (64 atoms, spin-polarised): 57 s (12 k-points, 8 steps) and 2.0 min (24 k-points, 9 steps) on 16 vCPUs (AMD EPYC).", "r²SCAN single point with band energies, 2 runs (64 atoms, 48 k-points, spin-polarised): 2.1 min (bands at 10 k-points) and 4.0 min (bands at 63 k-points) on 16 vCPUs (AMD EPYC).", "Together these used 8.6 vCPU-hours."]}}